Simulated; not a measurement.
{"subject": "Diffusion of one Cu adatom on bare NiAl(110)", "series": ["Adatoms on bare NiAl(110), in which the adatom changes", "Cu adatoms on bare faces of compounds and semiconductors, in which the substrate changes"], "substrate": "The cell has Al₃₂Ni₃₂ and one adatom, in 11.43 × 9.90 Å at 125°, and is 21.6 Å high. The slab was cut from the bulk crystal, with 4 atomic layers. The lowest 2 are held at the bulk's places. Its lattice constants are r²SCAN+rVV10's. The clean slab was relaxed in each semilocal method, also from one random shake, which found nothing lower by over 0.02 eV.", "method": {"r²SCAN+rVV10": "Plane-wave PAW in the DFT code, with a cutoff of 510 eV (the middle of a smooth one), 3 × 3 k-points centred on Γ, Gaussian smearing of 0.15 eV extrapolated to zero, and a dipole correction. Sites and saddles were run without spin, unless a test of each found a lower magnetic state. Each site and saddle is converged to 0.03 eV/Å on DFT's own forces, and each saddle's DFT curvature along its path is negative or nearly zero, unless a doubt says otherwise. Forces had an SCF tolerance of 1e-6 eV an atom, which is looser than the default. Each energy had the default, and the program's search for lower electronic states.", "rev-vdW-DF2": "Converged in the same way in the same cell, with a cutoff of 420 eV. Its points began at r²SCAN+rVV10's, and it had no search of its own for other sites or paths.", "RPBE": "Converged in the same way in the same cell, with a cutoff of 420 eV. Its points began at r²SCAN+rVV10's, and it had no search of its own for other sites or paths.", "search": "The learned potential PET-OMat-S v1.0.0 and then PET-OMAD-S v1.0.0, corrected to this case's 14 r²SCAN+rVV10 points, proposed the structures. From 5 unlike places it found 3 sites and traced 3 paths between sites. Exchange with the surface's atoms isn't covered. Every energy here is DFT's, but which sites a saddle joins, and the stability of each point in other directions, rest on that corrected potential.", "left_out": "The energies have no zero-point or thermal part, and no spin–orbit coupling. The cell is neutral, and the surface has no defects but those named."}, "known_errors": ["Against 87 measured barriers on flat faces, mostly of metals, r²SCAN+rVV10's median error is 26% (0.08 eV), more often too high than too low, which misses our mark of 20%. Between cases that share an adatom or a substrate and differ by over 0.1 eV, it has the right order in 169 of 186 pairs, with a mean error of 47% of the mean difference. The measurements have errors too, and those of different laboratories sometimes differ severalfold. Only 9 of them aren't on metals (Ge(001), Si(001), TiO2(110), graphene), and there the median error is 31% (0.09 eV), or 26% in PBEsol.", "Against 26 measured adsorption energies of metal atoms, nearly all on metals, r²SCAN+rVV10's median error is 26% (0.53 eV; always guessing the measured median gives 15%), and it binds too strongly in 21. That misses our mark of 10%.", "A harder search from other starts, begun on another potential, was made for 19 random cases of this sort (4 slower ones, on the less symmetric faces above all, had not ended, and may do worse). It changed 1 of 18 barriers by over 0.03 eV (+0.12 eV), and 3 more had a value in only one of the searches. Rearranged structures are only met by chance, and it met one over 0.1 eV below the usual search's lowest in 4 of those cases. In one its lowest site was 0.1 eV (3%) lower.", "Thicker or wider slabs of this sort weren't tried with an adatom."], "meanings": "An adsorption energy is from the clean slab and the free atom, and is negative where the atom binds. A barrier for hopping is the highest saddle on the lowest route that was found from the adatom's lowest site to a copy of it, less that site's energy. A structure counts as rearranged, and not as a site, if an atom of the slab has left its place, or if the adatom lies over 2 Å below where it would touch the slab from above (by covalent radii).", "energies_eV": {"barrier for hopping, in the easiest direction": {"r²SCAN+rVV10": 0.418, "rev-vdW-DF2": 0.361, "RPBE": 0.321}, "adsorption energy": {"r²SCAN+rVV10": -3.464, "rev-vdW-DF2": -3.049, "RPBE": -2.587}}, "agreement_between_methods": ["The barrier for hopping spans 0.097 eV among these 3 methods, or 26% of their mean size.", "The adsorption energy spans 0.877 eV among these 3 methods, or 29% of their mean size.", "They agree on the sign of each energy that more than one of them gives."], "rates_per_second": {"about": "At 25, 100, 250 and 400 °C, for crossing one copy of that saddle from the site that its barrier counts from, by transition-state theory with no tunnelling or recrossing. Every method takes r²SCAN+rVV10's prefactors, which treat the adatom alone, on a held slab, as a quantum harmonic oscillator. The prefactors haven't been checked against measurements, and an error of 0.1 eV in a barrier changes a rate 49-fold at 25 °C and 5.6-fold at 400 °C.", "hopping, in the easiest direction": {"prefactor": "2.5e12, 2.5e12, 2.5e12, 2.5e12 (from vibrations of 2.5, 3.7 and 5.5 THz at the site, and 3.4 and 5.9 THz across the saddle)", "r²SCAN+rVV10": "2.2e5, 5.7e6, 2.4e8, 1.9e9", "rev-vdW-DF2": "2.0e6, 3.3e7, 8.3e8, 5.0e9", "RPBE": "9.4e6, 1.2e8, 2.0e9, 9.9e9", "fastest_over_slowest": "44, 20, 8.6, 5.3"}}, "routes_in_r²SCAN+rVV10": {"barrier for hopping, in the easiest direction": "Routes of this height span the whole plane. On the corrected potential one of them has 2 moves, of 1.9 and 1.9 Å, and advances by (2.9, 0.0) Å."}, "sites_and_saddles_in_r²SCAN+rVV10": {"lowest site": {"nearest_neighbours_A": "2 Ni at 2.33, 2 Al at 2.57", "height_over_the_clean_slab's_outermost_atom_A": 1.57, "most_displaced_atom_of_the_slab": "Ni, by 0.10 Å", "adatom's_Bader_charge_e": -0.35, "adatom's_Hirshfeld_moment_muB": 0.0, "change_in_the_work_function_eV": -0.37, "atoms_around_the_adatom_A": "Cu 0.00 0.00 0.00; Ni -1.53 0.00 -1.76; Ni 1.53 0.00 -1.76; Al 0.00 -2.03 -1.57; Al 0.00 2.03 -1.57; Al 0.00 0.00 -3.64; Al -2.88 -2.03 -1.57; Al -2.88 2.03 -1.56; Al 2.88 -2.03 -1.56; Al 2.88 2.03 -1.56"}, "saddle of the hop": {"energy_over_the_lowest_site_eV": 0.418, "nearest_neighbours_A": "1 Ni at 2.24, 1 Al at 2.37", "height_over_the_clean_slab's_outermost_atom_A": 1.72, "most_displaced_atom_of_the_slab": "Ni, by 0.11 Å", "adatom's_Bader_charge_e": -0.34, "adatom's_Hirshfeld_moment_muB": 0.0, "change_in_the_work_function_eV": -0.45, "adatom's_rough_share_of_the_motion_along_the_path": 0.96, "atoms_around_the_adatom_A": "Cu 0.00 0.00 0.00; Ni 0.53 0.94 -1.96; Al -0.96 -1.24 -1.78; Al 1.90 -1.15 -1.67; Ni -2.33 0.84 -1.86; Al -0.94 2.90 -1.72; Ni 0.52 -3.21 -1.91; Al 1.93 2.89 -1.72; Ni 3.36 0.85 -1.91; Al -0.94 0.85 -3.82; Ni 0.51 -1.16 -3.83"}, "other site 1": {"energy_over_the_lowest_site_eV": 0.357, "nearest_neighbours_A": "1 Ni at 2.30, 2 Al at 2.41", "height_over_the_clean_slab's_outermost_atom_A": 1.7, "most_displaced_atom_of_the_slab": "Al, by 0.07 Å", "adatom's_Bader_charge_e": -0.52, "adatom's_Hirshfeld_moment_muB": 0.0, "change_in_the_work_function_eV": -0.42, "atoms_around_the_adatom_A": "Cu 0.00 0.00 0.00; Ni 0.00 1.33 -1.88; Al -1.47 -0.77 -1.74; Al 1.48 -0.77 -1.74; Ni 0.00 -2.77 -1.87; Ni -2.88 1.27 -1.89; Ni 2.88 1.28 -1.89; Ni 0.00 -0.75 -3.82; Al -1.43 3.30 -1.71; Al 1.43 3.30 -1.71"}}, "clean_surface": {"work_function_eV": {"r²SCAN+rVV10": 4.87, "rev-vdW-DF2": 4.87, "RPBE": 4.61}, "top_layer's_d_band_centre_from_the_Fermi_level_eV": {"r²SCAN+rVV10": {"Ni": -1.64}}}, "free_atom": {"moment_muB": {"r²SCAN+rVV10": 1.0, "rev-vdW-DF2": 1.0, "RPBE": 1.0}}, "run_times": ["r²SCAN+rVV10 relaxation of a clean slab (64 atoms): 407 s on 16 vCPUs (AMD EPYC).", "search for sites and paths on the learned potential PET-OMat-S v1.0.0 (65 atoms): 77 s on 8 vCPUs (AMD EPYC).", "r²SCAN+rVV10 single points that steer the search in the DFT code, 2 runs (65 atoms): 77 to 229 s each on 16 vCPUs (AMD EPYC, Intel Xeon).", "search for sites and paths on the learned potential PET-OMAD-S v1.0.0, corrected to the DFT points so far, 2 runs (65 atoms): 90 to 107 s each on 8 vCPUs (AMD EPYC, Intel Xeon).", "r²SCAN+rVV10 points that settle a minimum, and its search for lower states, in the DFT code, 2 runs (65 atoms): 382 to 792 s each on 16 vCPUs (AMD EPYC, Intel Xeon).", "r²SCAN+rVV10 points that settle a saddle, and its search for lower states, in the DFT code, 2 runs (65 atoms): 470 to 1,419 s each on 16 vCPUs (AMD EPYC).", "r²SCAN+rVV10 single point of a clean slab, with the search for lower states, in the DFT code (64 atoms): 502 s on 16 vCPUs (AMD EPYC).", "r²SCAN+rVV10 states of a free atom in the DFT code (1 atoms): 30 s on 8 vCPUs (AMD EPYC).", "r²SCAN+rVV10 single points for the adatom's vibrations in the DFT code, 2 runs (65 atoms): 249 to 264 s each on 16 vCPUs (Intel Xeon, Intel Xeon Platinum 8488C).", "rev-vdW-DF2 relaxation of a clean slab, 2 runs (64 atoms): 36 to 160 s each on 16 vCPUs (AMD EPYC).", "rev-vdW-DF2 single point of a clean slab, with the search for lower states, in the DFT code (64 atoms): 246 s on 16 vCPUs (Intel Xeon).", "rev-vdW-DF2 states of a free atom in the DFT code (1 atoms): 23 s on 8 vCPUs (AMD EPYC).", "rev-vdW-DF2 points that settle a minimum, and its search for lower states, in the DFT code (65 atoms): 123 s on 16 vCPUs (AMD EPYC).", "rev-vdW-DF2 points that settle a saddle, and its search for lower states, in the DFT code, 2 runs (65 atoms): 195 to 314 s each on 16 vCPUs (AMD EPYC, AMD EPYC 9755).", "RPBE relaxation of a clean slab, 2 runs (64 atoms): 27 to 177 s each on 16 vCPUs (AMD EPYC).", "RPBE single point of a clean slab, with the search for lower states, in the DFT code (64 atoms): 148 s on 16 vCPUs (AMD EPYC).", "RPBE states of a free atom in the DFT code (1 atoms): 11 s on 8 vCPUs (AMD EPYC).", "RPBE points that settle a minimum, and its search for lower states, in the DFT code (65 atoms): 237 s on 16 vCPUs (Intel Xeon).", "RPBE points that settle a saddle, and its search for lower states, in the DFT code, 2 runs (65 atoms): 145 to 222 s each on 16 vCPUs (AMD EPYC)."]}